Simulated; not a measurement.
{"formula": "FePS", "space_group": "P2_1/c", "property": "point defect", "of": {"defect": "interstitial H"}, "method": {"name": "HSE06 supercell at one k-point, with the atoms held where r²SCAN left them after a search in PBEsol, and corrected for its size", "program": "VASP 6.6.1, with our DFT code for the band gap and the permittivities, and pydefect 0.10.1 for the correction", "known_error": "This sort of defect wasn't checked systematically, but donors' levels deeper than 0.1 eV were 0.3 eV from measured ones on average, and anion vacancies' 0.5 eV."}, "notes": ["Charges from +1 to −1 were calculated, in a supercell of 72 atoms whose images lie 10.5 Å apart. There, at one mean-value k-point, away from Γ, VASP relaxed 14 defect structures with PBEsol, and then, with r²SCAN, the best at each charge that the defect held. A relaxation stops, often at its first step in the second functional, once it is predicted to gain under 4 meV more in the first or 8 meV in the second, and that gain is counted. One that runs out of steps may have up to 50 meV left. The size correction (after Kumagai and Oba) uses a static permittivity of 27 to 31 by axis.", "HSE06 may make the gap of a non-magnetic compound of Fe far too wide, as it does pyrite's by over 1 eV, so levels may lie nearer one edge or both than is given."], "caution": "Some of these results are doubtful; see the notes after them.", "values": {"host_band_gap_eV": 1.2, "stable_charges": null, "transition_levels": null}, "structure": {"cell": {"a": 5.5, "b": 5.489, "c": 5.544, "beta": 111.11}, "sites": [["Fe", "4e", 0.2235, 0.0008, 0.2075], ["P", "4e", 0.3524, 0.6264, 0.1266], ["S", "4e", 0.1596, 0.1255, 0.8162]], "relaxed_in": "r²SCAN", "starting_structure": "a calculated one from the Materials Project"}, "ground_state": {"method": "r²SCAN", "program": "our DFT code", "energy_above_hull_meV_per_atom": 37, "magnetic_order": "none"}, "notes_on_the_results": {"notes": ["VASP then ran HSE06 on three of the defect's structures and on the perfect cell, with the atoms held. Those are the states that were stable in r²SCAN or might become so, and the hybrid hasn't tested any other charge. The valence-band top is the perfect cell's highest level, moved by r²SCAN's step from its k-point to the true top, and the gap of 1.2 eV is HSE06's by our DFT code.", "The defect seems to be neutral at every Fermi level, with no level found in the gap. No positive state was found to be stable in the gap. No negative state was found to be stable in the gap.", "Counting from the valence-band top, the study from r²SCAN's energies, in the same gap, has (+1/0) at 1.09 eV.", "At a charge of 0, with one unpaired electron, it has 1 Fe at 1.47 Å and 1 P at 1.65 Å.", "At a charge of 0, HSE06 leaves a force of 1.4 eV/Å, net of any in the perfect cell, on an atom, so that state might gain up to some tenths of an eV by relaxing. At a charge of 0 a carrier has a wide orbital, which in so small a cell gains up to 0.14 eV too much by exchange with itself, so it may be bound that much less.", "At a charge of 0 the host's own atoms have taken moments in the hybrid, which the runs without spin lack. That can make it far too stable, so these levels and energies can't be trusted. This method has missed carriers that trap themselves on low-spin Co in its oxides, so it may miss one on Fe here, and a level near a band edge may in truth be deeper.", "In our runs such a defect very seldom keeps an odd electron at every Fermi level, so another stable charge and its level may well have been missed. Only its likeliest places were calculated, so a lower one may have been missed. Only the nearest neighbours are listed, so longer bonds may be left out.", "The remaining notes are on the crystal's structure and ground state.", "The crystal lies 37 meV per atom above another structure of this formula, one from our own calculations in space group P2_1/c too but with its atoms arranged differently.", "At its size, the gap in r²SCAN is typically 20 to 40% too narrow, by our tests, and can be under half the real one."]}, "run_times": {"this_property": ["Our DFT code, r²SCAN single point (12 atoms, 72 k-points): 7 s on 4 vCPUs (AMD EPYC).", "Our DFT code, HSE06 single point with band energies (12 atoms, 96 k-points, bands at 4 k-points): 2.2 min on 16 vCPUs (AMD EPYC).", "Our DFT code, r²SCAN single point with band energies (12 atoms, 144 k-points, bands at 4 k-points): 12 s on 4 vCPUs (AMD EPYC).", "Our DFT code, r²SCAN DFPT Γ-point phonons, permittivity and Born charges with their ground state (12 atoms, 150 k-points, further k-points of its own for the field's response): 37 s on 16 vCPUs (AMD EPYC).", "pydefect, finite-size charge corrections, 16 runs: 2 to 3 s each on 4 vCPUs (AMD EPYC), summing to 36 s.", "Its runs, timed or not, include those on the perfect crystal, and the semilocal search for the defect's structures."]}}